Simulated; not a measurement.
{"formula": "YPd5Ga2", "space_group": "Immm", "property": "Bader charges", "method": {"name": "r²SCAN, with Bader's analysis of the density", "program": "our DFT code", "known_error": "In our tests on over 100 crystals, our DFT code's and VASP's mean charges of an element differed by 0.01 e in the median, and by about 0.3 e at most, in perchlorates, where our DFT code's match a calculation with all the electrons."}, "notes": ["Sites are numbered by element in the order of the structure's list, and are given only where an element's atoms differ by 0.05 e or more.", "A Bader charge is not an oxidation state: in a salt it's usually smaller, and in an alloy it also counts how the atoms share the space.", "Our own script averages the atoms' charges, and gives any maximum of the density on a bond between two like atoms of a non-metal or metalloid to those atoms.", "Electrons between the atoms, as in an electride, count as an atom's unless the density has a maximum there."], "caution": "The crystal's structure or ground state is in some doubt; see the notes after the results.", "structure": {"cell": {"a": 3.825, "b": 7.026, "c": 10.143}, "sites": [["Y", "2a", 0, 0, 0], ["Pd", "2d", 0.5, 0, 0.5], ["Pd", "8l", 0, 0.2018, 0.3605], ["Ga", "4j", 0.5, 0, 0.2578]], "relaxed_in": "r²SCAN", "starting_structure": "a calculated one from the Alexandria database"}, "values": {"mean_charges_e": {"Y": 1.83, "Pd": -0.54, "Ga": 0.43}, "charges_of_unlike_sites_e": {"Pd1": -0.35, "Pd2": -0.58}, "mean_basin_volumes_Å3": {"Y": 16.1, "Pd": 18.7, "Ga": 13.3}}, "ground_state": {"method": "r²SCAN", "program": "our DFT code", "energy_above_hull_meV_per_atom": 95, "magnetic_order": "none"}, "notes_on_the_results": {"notes": ["The remaining notes are on the crystal's structure and ground state.", "Another structure of this formula, one built by analogy with a form of YPd₅Al₂, in space group I4/mmm, lies 85 meV per atom below the crystal."]}, "run_times": {"this_property": ["Our DFT code, r²SCAN single point with Bader charges (8 atoms, 675 k-points): 56 s on 4 vCPUs (Intel Xeon)."]}}